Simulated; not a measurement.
{"formula": "V2Co2Ir2ZnAl", "space_group": "P-4m2", "property": "magnetocrystalline anisotropy and orbital moments", "method": {"name": "r²SCAN with spin–orbit coupling, in the projected form, by second variation, summed by tetrahedra, without the spins' canting", "program": "dft", "known_error": "On 20 ferromagnetic metals in our tests, given their measured structures and orders, it had the measured easy direction for 16 and the anisotropy constant within a factor of two for 10, but another order can reverse its sign. r²SCAN has no unique form for spins that can tilt. On 60 random magnets with small cells, in the DFT code but with smearing, older PAW data and coarser k-meshes, the spin–orbit part in its multicollinear form, which we trust less, differed from the projected form's by a median of 21%, and had the other sign for 6."}, "notes": ["In the calculated order, spins are opposed in all of the Co–Co pairs at 4.15 Å and in none at 4.17 Å. The real crystal's pattern can be another.", "With so heavy an element, second variation can be a third off a self-consistent result.", "The anisotropy is for 0 K, and includes the dipolar energy. We haven't tested the orbital moments against measurements.", "The remaining notes are on the crystal's structure and ground state.", "r²SCAN can give a metal moments that are too large, or that the real one lacks, and can choose the wrong order."], "structure": {"cell": {"a": 4.174, "c": 5.912}, "sites": [["V", "1a", 0, 0, 0], ["V", "1c", 0.5, 0.5, 0.5], ["Co", "2g", 0, 0.5, 0.2462], ["Ir", "2g", 0, 0.5, 0.7434], ["Zn", "1b", 0.5, 0.5, 0], ["Al", "1d", 0, 0, 0.5]], "relaxed_in": "r²SCAN", "starting_structure": "a calculated one from the Open Quantum Materials Database"}, "values": {"anisotropy_constant_MJ_per_m3": 3.37, "anisotropy_energy_meV_per_magnetic_atom": 1.1, "easy_axis": "c", "direction_is_clear_of_the_k_point_error": true, "orbital_moments_μB": {"spins along c": {"Co": 0.034, "Ir": 0.018}, "spins along a": {"Co": 0.03, "Ir": 0.007}}}, "ground_state": {"method": "r²SCAN", "program": "dft", "energy_above_hull_meV_per_atom": 0, "magnetic_order": "antiferromagnetic"}, "notes_on_the_results": {"notes": ["Spin–orbit coupling is added to the collinear state by second variation. In r²SCAN the spin moments within atomic spheres are Co ±1.64, Ir ±0.05 μB.", "The easy axis is c. Spins at right angles to it, along a, cost 1.08 meV per magnetic atom more, so K = 3.37 MJ/m³, to within about 0.42 from the k-points and how they are summed.", "In meV per magnetic atom, the energy along a less that along c is made of +0.82 from spin–orbit coupling in second variation with smearing, +0.27 from removing the smearing and −0.01 from the dipolar fields between the atoms (without a sample's shape). Half the change in each element's spin–orbit energy is V −0.17, Co +0.07, Ir +0.78, Zn +0.01, Al +0.00. That splits what two elements cause together equally between them, and would add up to the first part if second order were exact.", "Orbital moments are means over a site's atoms, projected on orthogonalised (Löwdin) atomic orbitals, in second variation, and positive where parallel to the atom's spin.", "The dipolar part is summed over the spin density of the run without spin–orbit coupling. It leaves out each atom's field on itself, taking an atom to be all the points that lie nearest to it.", "In its projected form, r²SCAN sees the spin density only along the direction that is being tested, so a tilt of the spins away from that direction has no exchange field. Symmetry lets the spins cant when they lie along some of these directions. The projected form leaves out the energy of that canting, which can exceed the whole anisotropy, and reverse its sign.", "The finest k-mesh has 15,309 points. The directions' energies are summed on it by tetrahedra, which have no smearing but converge more slowly with the k-mesh. The density, the spin and orbital moments and the elements' shares have a Gaussian smearing of 0.1 eV. The PAW data and the cutoff, of 627 eV, are the defaults of the DFT code."]}, "run_times": {"this_property": ["r²SCAN single point (8 atoms, 567 k-points, spin-polarised): 71 s on 8 vCPUs (Intel Xeon).", "NumPy and SciPy, dipolar sum over the spin density: 6 s on 8 vCPUs (Intel Xeon).", "r²SCAN single point with force-theorem magnetic anisotropy, continued from the converged state, 2 runs (8 atoms, 567 k-points, spin-polarised): 16 min (4,536-point k-mesh for the non-self-consistent bands) and 17 min (15,309-point k-mesh for the non-self-consistent bands) on 8 vCPUs (Intel Xeon).", "Together these used 4.6 vCPU-hours."]}}